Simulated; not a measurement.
{"formula": "PtAgAuZn", "space_group": "P4mm", "property": "relaxed structure and formation energy", "method": {"name": "r²SCAN", "program": "our DFT code", "known_error": "On alloys and other crystals with few anions or none in our tests, it missed measured formation enthalpies by 0.05 eV per atom and volumes by 1.5% on average. Its competing phases and elements may have used any of our builds. Put on one zero, their energies agreed within 0.13 meV per atom in nine of ten, but about one magnetic run in fifty ended in another state."}, "notes": ["A learned potential took the relaxation's first steps, and DFT finished it. No distortion of lower symmetry was looked for, except any that an order of spins or orbitals brings, so the crystal may be unstable against one.", "The values with spin–orbit coupling rest on a further run, with no atom moved. All the others leave it out. In our tests on six compounds, our DFT code and VASP differed by 0.01 eV per atom on average in the coupling's effect on the formation energy.", "The hull is built from a list of measured and predicted phases of these elements, in the same method. Most of those were relaxed by a learned potential and then loosely by DFT, which in a few left the potential's cell as it was.", "In our tests the cohesive energies of 22 transition metals missed by 0.4 eV per atom on average, and a compound carries its elements' errors in proportion.", "The states at the Fermi level are averaged over about 0.1 eV.", "The formation energy is relative to fcc Pt, fcc Ag, fcc Au and hcp Zn.", "Our list of phases has no other structure of this formula, so none was compared."], "values": {"formation_energy_eV_per_atom": -0.274, "energy_above_hull_meV_per_atom": 81, "cohesive_energy_eV_per_atom": 3.64, "band_gap_eV": 0.0, "states_at_fermi_level_per_eV_per_atom": 0.25, "unenhanced_sommerfeld_coefficient_mJ_per_K2_per_mol_of_atoms": 0.6, "density_g_per_cm3": 14.85, "volume_Å3_per_atom": 15.81, "magnetic_order": "none", "formation_energy_with_spin_orbit_eV_per_atom": -0.26, "band_gap_with_spin_orbit_eV": 0.0, "states_at_fermi_level_with_spin_orbit_per_eV_per_atom": 0.26, "dimensions_of_bonding": 3, "is_polar": true, "nearest_neighbours_Å": {"Pt–Zn": 2.59, "Au–Zn": 2.76, "Pt–Ag": 2.88}, "neighbours": {"Pt": "4 Zn at 2.59 Å, 4 Ag at 2.88 Å and 4 Pt at 2.88 Å [cuboctahedron]", "Ag": "4 Pt at 2.88 Å, 4 Ag at 2.88 Å and 4 Au at 2.94 Å [cuboctahedron]", "Au": "4 Zn at 2.76 Å, 4 Au at 2.88 Å and 4 Ag at 2.94 Å [cuboctahedron]", "Zn": "4 Pt at 2.59 Å, 4 Au at 2.76 Å and 4 Zn at 2.88 Å [cuboctahedron]"}, "shortest_distances_of_other_pairs_Å": {"Pt–Au": 3.46, "Ag–Zn": 3.63}, "lowest_mixture_of_other_formulas": [{"formula": "AgAu", "space_group": "P4/mmm", "share_of_atoms": 0.5, "formation_energy_eV_per_atom": -0.079, "structure_is_by_analogy": true}, {"formula": "PtZn", "space_group": "P4/mmm", "share_of_atoms": 0.5, "formation_energy_eV_per_atom": -0.632, "structure_is_from": "the Materials Project"}], "energy_above_that_mixture_meV_per_atom": 81}, "structure": {"cell": {"a": 2.885, "c": 7.598}, "sites": [["Pt", "1a", 0, 0, 0], ["Ag", "1b", 0.5, 0.5, 0.2671], ["Au", "1a", 0, 0, 0.545], ["Zn", "1b", 0.5, 0.5, 0.789]], "relaxed_in": "r²SCAN", "before_relaxation": {"source": "a calculated one from the Alexandria database", "space_group": "P4mm", "cell": {"a": 2.922, "c": 7.642}, "sites": [["Pt", "1a", 0, 0, 0], ["Ag", "1b", 0.5, 0.5, 0.2661], ["Au", "1a", 0, 0, 0.5441], ["Zn", "1b", 0.5, 0.5, 0.7882]]}}, "notes_on_the_results": {"notes": ["No lower state came from starting with parallel spins."]}, "run_times": {"relaxation_and_ground_state": ["The learned potential PET-MAD, first guess at the structure, which DFT may not use (4 atoms): 14 s on 4 vCPUs (AMD EPYC).", "Our DFT code, r²SCAN single point, 4 runs (4 atoms): from 7 s (128 k-points, spin-polarised) to 16 s (486 k-points, spin-polarised, light settings) on 4 vCPUs (Intel Xeon), summing to 39 s.", "Our DFT code, r²SCAN relaxation (4 atoms, 588 k-points, 6 steps): 20 s on 4 vCPUs (Intel Xeon).", "Our DFT code, r²SCAN relaxation (4 atoms, 3,072 k-points, 6 steps): 16 s on 16 vCPUs (AMD EPYC).", "Our DFT code, r²SCAN single point with band energies (4 atoms, 726 k-points, bands at 288 k-points): 38 s on 4 vCPUs (Intel Xeon).", "Our DFT code, r²SCAN single point with density of states (4 atoms, 2,250 k-points): 23 s on 4 vCPUs (Intel Xeon).", "Our DFT code, r²SCAN+SOC single point with density of states (4 atoms, 2,250 k-points): 26 s on 16 vCPUs (AMD EPYC).", "Together these used 20 vCPU-minutes."]}}